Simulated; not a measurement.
{"formula": "YWFe11", "space_group": "Imm2", "property": "relaxed structure and formation energy", "method": {"name": "r²SCAN", "program": "dft", "known_error": "On magnetic metals in our tests, it missed measured formation enthalpies by 0.08 eV per atom and volumes by 2% on average. Its competing phases and elements may have used any of our builds. Put on one zero, their energies agreed within 0.13 meV per atom in nine of ten, but about one magnetic run in fifty ended in another state."}, "notes": ["A learned potential took the relaxation's first steps, and DFT finished it. No distortion of lower symmetry was looked for, except any that an order of spins or orbitals brings, so the crystal may be unstable against one.", "The values with spin–orbit coupling rest on a further run, with no atom moved and the spins started along c. All the others leave it out.", "The hull is built from a list of measured and predicted phases of these elements, in the same method. Most of those were relaxed by a learned potential and then loosely by DFT, which in a few left the potential's cell as it was.", "In our tests the cohesive energies of 22 transition metals missed by 0.4 eV per atom on average, and a compound carries its elements' errors in proportion.", "The states at the Fermi level are averaged over about 0.1 eV.", "A label such as Fe1 counts that element's sites, in the structure's order.", "The formation energy is relative to hcp Y (ferromagnetic in r²SCAN, unlike the real metal; the moments lower that metal by about 40 meV per Y atom), bcc W and ferromagnetic bcc Fe.", "Our list of phases has no other structure of this formula, so none was compared.", "r²SCAN puts the magnetic metals Cr, Fe and Co too low in energy beside many of their compounds, so one that has been made can seem unstable, most of all where that element is among its competing phases. In our tests, the formation energies of CoSb, Co₂P, Zr₂Co, HfCo₂, FeGe, FeSi and Cr₃Si lay about 0.1 to 0.2 eV per atom above measured ones, but those of Pt's alloys with Cr or Fe (CrPt₃, FePt, FePt₃ and Fe₃Pt) lay about as far below.", "The magnetic orders were compared without spin–orbit coupling, which is strong on W, and can change which is lowest.", "r²SCAN can give a metal moments that are too large, or that the real one lacks, and can choose the wrong order."], "values": {"formation_energy_eV_per_atom": 0.054, "energy_above_hull_meV_per_atom": 61, "cohesive_energy_eV_per_atom": 4.82, "band_gap_eV": 0.0, "states_at_fermi_level_per_eV_per_atom": 0.61, "unenhanced_sommerfeld_coefficient_mJ_per_K2_per_mol_of_atoms": 1.43, "density_g_per_cm3": 8.49, "volume_Å3_per_atom": 13.35, "magnetic_order": "ferrimagnetic", "kind_of_order_is_decided_in_this_method": true, "net_moment_μB_per_formula_unit": 25.92, "formation_energy_with_spin_orbit_eV_per_atom": 0.056, "band_gap_with_spin_orbit_eV": 0.0, "states_at_fermi_level_with_spin_orbit_per_eV_per_atom": 0.6, "dimensions_of_bonding": 3, "is_polar": true, "nearest_neighbours_Å": {"Fe–Fe": 2.38, "W–Fe": 2.39, "Y–Fe": 3.0}, "neighbours": {"Y": "19 Fe at 3.00 to 3.28 Å and 1 W at 3.18 Å", "W": "13 Fe at 2.39 to 2.93 Å and 1 Y at 3.18 Å", "Fe1": "1 W at 2.39 Å, 12 Fe at 2.59 to 2.94 Å and 1 Y at 3.00 Å", "Fe2": "10 Fe at 2.43 to 2.70 Å and 2 Y at 3.07 Å [distorted icosahedron]", "Fe3": "8 Fe (4 at 2.44, 2 at 2.63 and 2 at 2.66 Å), 2 W at 2.66 Å and 2 Y at 3.14 Å [distorted icosahedron]", "Fe4": "9 Fe at 2.45 to 2.71 Å, 1 W at 2.70 Å and 2 Y at 3.00 Å [distorted icosahedron]", "Fe5": "11 Fe at 2.43 to 2.94 Å, 2 W at 2.93 Å and 1 Y at 3.02 Å", "Fe6": "9 Fe at 2.38 to 2.63 Å, 1 W at 2.63 Å and 2 Y at 3.20 and 3.28 Å [icosahedron]"}, "lowest_mixture_of_other_formulas": [{"formula": "Fe", "share_of_atoms": 0.551}, {"formula": "Y6Fe23", "space_group": "Fm-3m", "share_of_atoms": 0.372, "formation_energy_eV_per_atom": -0.017, "structure_is_from": "the Materials Project"}, {"formula": "W", "share_of_atoms": 0.077}], "energy_above_that_mixture_meV_per_atom": 61}, "structure": {"cell": {"a": 4.785, "b": 8.466, "c": 8.568}, "sites": [["Y", "2a", 0, 0, 0], ["W", "2a", 0, 0, 0.3712], ["Fe", "2a", 0, 0, 0.6499], ["Fe", "2b", 0, 0.5, 0.2752], ["Fe", "2b", 0, 0.5, 0.7365], ["Fe", "4d", 0, 0.2864, 0.5093], ["Fe", "4d", 0, 0.3565, 0.0088], ["Fe", "8e", 0.249, 0.2492, 0.7563]], "relaxed_in": "r²SCAN", "before_relaxation": {"source": "a guess, made by putting other elements into another crystal's structure, and relaxing or resizing it with learned potentials", "space_group": "Imm2", "cell": {"a": 4.754, "b": 8.516, "c": 8.588}, "sites": [["Y", "2a", 0, 0, 0], ["W", "2a", 0, 0, 0.3708], ["Fe", "2a", 0, 0, 0.651], ["Fe", "2b", 0, 0.5, 0.2768], ["Fe", "2b", 0, 0.5, 0.736], ["Fe", "4d", 0, 0.2837, 0.51], ["Fe", "4d", 0, 0.3571, 0.0095], ["Fe", "8e", 0.249, 0.2493, 0.7577]]}}, "notes_on_the_results": {"notes": ["The relaxed crystal is itself among the listed phases, one built by analogy with a form of TbWFe₁₁."]}, "run_times": {"relaxation_and_ground_state": ["The learned potential PET-OMat, first guess at the structure, which DFT may not use (13 atoms): 9 s on 4 vCPUs (AMD EPYC).", "r²SCAN single point, 2 runs (13 atoms, spin-polarised): 61 s (72 k-points) and 1.7 min (180 k-points, light settings) on 4 vCPUs (AMD EPYC).", "r²SCAN relaxation, 3 runs (13 atoms, 256 k-points, spin-polarised): from 39 s (6 steps) to 42 s (7 steps) on 16 vCPUs, summing to 2.0 min.", "r²SCAN single point, 21 runs (13 atoms, 180 k-points, light settings): from 15 s to 79 s (spin-polarised) on 4 vCPUs (AMD EPYC), summing to 15 min.", "r²SCAN single point, 27 runs (spin-polarised): from 17 s to 61 s (both of those: 26 atoms, 90 k-points, light settings) on 16 vCPUs, summing to 13 min.", "r²SCAN single point with band energies (13 atoms, 540 k-points, bands at 228 k-points, spin-polarised): 68 s on 16 vCPUs (AMD EPYC).", "r²SCAN single point with density of states (13 atoms, 144 k-points, 1,152-point k-mesh for the density of states, spin-polarised): 34 s on 16 vCPUs (AMD EPYC).", "r²SCAN+SOC single point with density of states (13 atoms, 144 k-points, 1,152-point k-mesh for the density of states): 99 s on 16 vCPUs (AMD EPYC).", "Together these used 6.2 vCPU-hours."]}}